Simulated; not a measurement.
{"formula": "KNaGa2Br8", "space_group": "R-3", "property": "refractive index and optical absorption", "method": {"name": "r²SCAN+rVV10 by independent particles, moved to HSE06's gap, without excitons, local fields, phonons or spin–orbit coupling", "program": "dft", "known_error": "In our tests on 54 crystals with direct gaps over 1.2 eV, it missed the refractive index measured below the gap by 3% on average, while Abbe numbers were about a quarter too high, and absorption near the edge was often only half the measured."}, "notes": ["The onsets rest on HSE06's gap, which is too narrow in such halides, and leave out excitons, which lower a real edge and so take back part of that error. In our tests on five, that gap lay from 1.5 eV under the measured edge of absorption to 0.3 above it.", "The remaining notes are on the crystal's structure and ground state.", "The gap of a halide in r²SCAN+rVV10 is typically 25 to 35% too narrow, by our tests."], "caution": "Some of these results are doubtful; see the notes after them.", "values": {"refractive_index_at_long_wavelengths": 1.8, "electronic_permittivity": 3.25, "refractive_index_at_589_nm": 1.84, "refractive_index_at_589_nm_by_polarisation": {"across c": 1.85, "along c": 1.83}, "birefringence_at_long_wavelengths": 0.017, "birefringence_at_589_nm": 0.019, "abbe_number": 30, "onset_of_direct_absorption_at_1_per_μm_eV": 4.78, "onset_above_band_gap_eV": 0.02, "onset_of_direct_absorption_at_10_per_μm_eV": 5.25, "direct_absorption_at_589_nm_per_μm": 0, "efficiency_of_an_ideal_solar_cell_0.5_μm_thick_by_direct_absorption_percent": 0.0}, "structure": {"cell": {"a": 6.733, "c": 28.533}, "sites": [["K", "3a", 0, 0, 0], ["Na", "3b", 0, 0, 0.5], ["Ga", "6c", 0, 0, 0.2527], ["Br", "6c", 0, 0, 0.3342], ["Br", "18f", 0.0103, 0.3615, 0.5605]], "relaxed_in": "r²SCAN+rVV10", "starting_structure": "a calculated one from the Alexandria database"}, "ground_state": {"method": "r²SCAN+rVV10", "program": "dft", "energy_above_hull_meV_per_atom": 7, "magnetic_order": "none"}, "notes_on_the_results": {"notes": ["Every transition is moved up by 0.71 eV, which makes the least direct gap 4.76 eV, as in HSE06. That is also its band gap.", "The transition across r²SCAN+rVV10's least direct gap, at Γ, is allowed: its Kane energy 2|p|²/m is 3.57 eV, as a mean over polarisations (5.4 across c and 0.00 along c). That is summed over the 2 transitions within about 0.03 eV of the lowest.", "Some polarisation reaches 1 per μm at 4.77 eV, and at 4.94 eV all of them do, a spread of 0.16 eV. By axis, it is first reached at 4.77 eV across c and 4.94 eV along c.", "Up to 12 eV, the mean ε₂, smoothed by 0.1 eV, has peaks of 2.2 at 6.1 eV, 6.1 at 8.2 eV and 4.6 at 10.3 eV.", "Spin–orbit coupling, which is left out, narrows the least direct gap by 0.16 eV, and may move the onsets by as much."]}, "run_times": {"this_property": ["HSE06 single point with band energies (12 atoms, 16 k-points, bands at 5 k-points): 15 s on 16 vCPUs (Intel Xeon).", "r²SCAN+rVV10 single point with independent-particle optics (12 atoms, 49 k-points, 116 bands, k·p interpolation between the k-points): 46 s on 4 vCPUs (Intel Xeon).", "r²SCAN+rVV10 single point with independent-particle optics (12 atoms, 49 k-points, 1 k-point for the optics, 32 empty bands): 40 s on 4 vCPUs (Intel Xeon).", "Together these used 9.7 vCPU-minutes."]}}